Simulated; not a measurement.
{"formula": "Ni9In2Ga", "space_group": "P4/mmm", "property": "magnetic ground state among collinear orders", "method": {"name": "r²SCAN", "program": "dft", "known_error": "On metals of V to Ni other than oxides and halides in our tests, it told rightly whether a magnet has a net moment or is an antiferromagnet in 82 of 96, made strong magnets' net moments 14% too large on average, and gave moments to 13 of 22 that have no magnetic order. Its competing phases and elements may have used any of our builds. Put on one zero, their energies agreed within 0.13 meV per atom in nine of ten, but about one magnetic run in fifty ended in another state."}, "notes": ["The moments are spins alone, and a site's is that within a sphere whose radius is about 0.4 of its atom's shortest bond.", "A label such as Ni1 counts that element's sites, in the structure's order.", "Moments that are too large can reverse the polarisation's sign, as they do in iron.", "In our tests r²SCAN made most magnetic metals' net moments too large, a few by over half. A weak moment can be several times too large, and even a large one may not be real."], "caution": "Some of these results are doubtful; see the notes after them.", "structure": {"cell": {"a": 3.658, "c": 10.873}, "sites": [["Ni", "1a", 0, 0, 0], ["Ni", "2e", 0, 0.5, 0.5], ["Ni", "2g", 0, 0, 0.3281], ["Ni", "4i", 0, 0.5, 0.1537], ["In", "2h", 0.5, 0.5, 0.3274], ["Ga", "1c", 0.5, 0.5, 0]], "relaxed_in": "r²SCAN", "starting_structure": "a calculated one from the Alexandria database"}, "values": {"magnetic_order": "ferromagnetic", "kind_of_order_is_decided_in_this_method": true, "net_moment_μB_per_formula_unit": 2.79, "magnetisation_T": 0.22, "site_moments_μB": {"Ni1": 0.46, "Ni2": 0.38, "Ni3": 0.32, "Ni4": 0.36}, "spin_polarisation_at_fermi_level_percent": -64, "list_of_orders": [{"order": "parallel spins", "energy_meV_per_magnetic_atom": 0}, {"order": "spins opposed in half of the Ni3–Ni4 pairs at 2.63 Å and none of the Ni1–Ni1 pairs at 3.66 Å", "energy_meV_per_magnetic_atom": 5.0}, {"order": "spins opposed in all of the Ni3–Ni4 pairs at 2.63 Å and none of the Ni1–Ni1 pairs at 3.66 Å", "energy_meV_per_magnetic_atom": 12.8}]}, "ground_state": {"method": "r²SCAN", "program": "dft", "energy_above_hull_meV_per_atom": 51}, "notes_on_the_results": {"notes": ["By their coarse meshes of k-points, the list's energies can be several meV off.", "The polarisation is averaged over about 0.1 eV, and is negative since it favours the minority spin.", "This is the lowest state found from 21 collinear starts. The list's distances and energies, per Ni, are from rougher runs with fewer k-points, on the structure relaxed from parallel spins. With the two compared states relaxed and with the full k-points, the best other state of short period (spins opposed in all of the Ni3–Ni4 pairs at 2.63 Å and none of Ni1–Ni1 at 3.66 Å) lies 12.0 meV per Ni higher. An order that turns over less often, as with two layers up and two down, or unevenly, as with one spin in four, lies closer to parallel spins, at +4.4 meV per Ni with the full k-points, but isn't counted as the best other state. The list leaves out further states, from +25 up."]}}